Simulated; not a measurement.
{"formula": "Mg3RhAl3Si2", "space_group": "P-62m", "property": "plasma frequency and Fermi velocity", "method": {"name": "r²SCAN", "program": "The DFT code and BoltzTraP2 26.3.1", "known_error": "In our tests on 28 metals, its plasma frequencies missed the measured ones by 13% in the median and were mostly too high, most of all in the magnets Fe and FeSn, at 1.7 and 2.6 times the measured."}, "notes": ["BoltzTraP2 interpolated the bands from 288 irreducible k-points. The sums over the Fermi surface are at 300 K, without spin–orbit coupling. The plasma frequency is Drude's, unscreened. All electrons are taken to have one mean free path λ, which isn't calculated. Correlations that make electrons heavier are left out."], "values": {"plasma_frequency_eV": 5.27, "rms_fermi_velocity_1e5_m_per_s": 6.65, "resistivity_times_mean_free_path_1e-16_ohm_m2": 12.6, "lowest_plasma_frequency_eV": 5.17, "highest_plasma_frequency_eV": 5.46, "resistivity_times_mean_free_path_along_best_axis_1e-16_ohm_m2": 12.3, "resistivity_times_mean_free_path_along_worst_axis_1e-16_ohm_m2": 12.7}, "structure": {"cell": {"a": 6.664, "c": 3.961}, "sites": [["Mg", "3f", 0.4055, 0, 0], ["Rh", "1a", 0, 0, 0], ["Al", "3g", 0.7547, 0, 0.5], ["Si", "2d", "1/3", "2/3", 0.5]], "relaxed_in": "r²SCAN", "starting_structure": "a calculated one from the Alexandria database"}, "ground_state": {"method": "r²SCAN", "program": "dft", "energy_above_hull_meV_per_atom": 60, "magnetic_order": "none"}, "notes_on_the_results": {"notes": ["The plasma frequency is 5.17 eV in the ab plane and 5.46 along c, with a root mean square of 5.27. On their own k-mesh, these sums have 0.41 states per eV and atom at the Fermi level.", "The resistivity times λ is 12.7 × 10⁻¹⁶ Ω m² in the ab plane and 12.3 along c, with a harmonic mean of 12.6."]}, "run_times": {"this_property": ["r²SCAN single point with band energies, 2 runs (9 atoms, 360 k-points): 14 s (bands at 56 k-points) and 17 s (bands at 126 k-points) on 4 vCPUs (AMD EPYC).", "r²SCAN single point with band energies, 3 runs (9 atoms, 360 k-points): from 10 s (bands at 288 k-points) to 19 s (bands at 320 k-points) on 16 vCPUs (AMD EPYC), summing to 41 s.", "BoltzTraP2, band interpolation and Boltzmann transport, 3 runs (9 atoms): from 8 s (4 bands, 56 irreducible k-points) to 10 s (5 bands, 126 irreducible k-points) on 4 vCPUs (Intel Xeon), summing to 27 s.", "Together these used 15 vCPU-minutes."]}}